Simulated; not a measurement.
{"formula": "Am2SnS5", "space_group": "Pbam", "property": "band gap", "method": {"name": "HSE06, without phonons or spin–orbit coupling", "program": "our DFT code", "known_error": "We have no test on such magnets, and in our tests on four magnetic dioxides of actinides HSE06 missed the measured gap by 0.3 eV on average."}, "notes": ["The least direct gap is taken within one spin.", "With americium this gap may depend on the code: in our one test, of its diiodide, VASP's was 0.4 eV narrower than our DFT code's.", "HSE06's band edges were sought on its k-mesh, at points where the ground state's bands lie at or near their edges, and where its own levels pointed to a narrower gap. So a place that symmetry doesn't fix is usually taken from those bands, and is only rough.", "HSE06 with spin–orbit coupling isn't set up here for magnets.", "Spin–orbit coupling, which is left out, splits a partly filled f shell, and may change this gap markedly.", "Coordinates of k are in the reciprocal axes of the conventional cell.", "The remaining notes are on the crystal's structure and ground state.", "Nearly all the compounds of Am from which the hull is built are copies of like elements' compounds, so a missing competing phase is likelier than usual.", "A partly filled 5f shell has several states in r²SCAN, and a calculation can end in one that is up to 0.1 eV per atom above the lowest, with another gap and another ranking of the magnetic orders. In our tests against measurement, r²SCAN bound trivalent americium too weakly, by about 0.8 eV for each Am atom, and tetravalent by 0.4. So it can make americium divalent where it really isn't.", "The ground state's moments on americium are the spins alone, without the orbital moments that spin–orbit coupling brings. In trivalent americium, the usual kind, the orbital moment cancels the spin, so americium may really have no moment.", "r²SCAN puts the filled 5f levels of americium too high and the empty ones too low, which can close a gap, and then makes its magnetic order unreliable.", "r²SCAN can give a metal moments that are too large, or that the real one lacks, and can choose the wrong order."], "caution": "The crystal's structure or ground state is in some doubt; see the notes after the results.", "values": {"band_gap_eV": 0.33, "gap_type": "indirect", "valence_top_at": "near k = (0, 0, 0.17)", "conduction_bottom_at": "Γ", "least_direct_gap_eV": 0.43, "least_direct_gap_at": "near k = (0, 0, 0.13)", "band_gap_with_spin_orbit_eV": null}, "structure": {"cell": {"a": 7.762, "b": 11.187, "c": 3.94}, "sites": [["Am", "4g", 0.07, 0.3318, 0], ["Sn", "2b", 0, 0, 0.5], ["S", "2d", 0, 0.5, 0.5], ["S", "4g", 0.191, 0.0733, 0], ["S", "4h", 0.1451, 0.798, 0.5]], "relaxed_in": "r²SCAN", "starting_structure": "a guess, made by putting other elements into another crystal's structure, with its cell estimated from like compounds, by learned potentials and a fit to DFT's volumes"}, "ground_state": {"method": "r²SCAN", "program": "our DFT code", "energy_above_hull_meV_per_atom": 10, "band_gap_eV": 0.0, "band_gap_with_spin_orbit_eV": 0.0, "magnetic_order": "ferromagnetic"}, "notes_on_the_results": {"notes": ["At their nearest, the two edges' k-points lie 0.27 Å⁻¹ apart.", "Both edges belong to the majority spin.", "The remaining notes are on the crystal's structure and ground state.", "Spin–orbit coupling takes the ground state's density of states at the Fermi level from 0.68 to 0.88 per eV per atom. So large a change may come from a sharp peak, and is then unreliable."]}, "run_times": {"this_property": ["Our DFT code, HSE06 single point with band energies, 3 runs (16 atoms, 48 k-points, spin-polarised): from 24 min (bands at 11 k-points) to 34 min (bands at 8 k-points) on 16 vCPUs, summing to 84 min.", "Our DFT code, HSE06 single point with band energies (16 atoms, 48 k-points, bands at 11 k-points, spin-polarised): 16 min on 32 vCPUs (Intel Xeon).", "Our DFT code, PBEsol+U single point, 2 runs (16 atoms, 8 k-points, spin-polarised): 27 to 33 s each on 4 vCPUs (Intel Xeon).", "Our DFT code, PBEsol+U search for the lowest filling of the orbitals (16 atoms, 8 k-points, spin-polarised, light settings): 60 s on 4 vCPUs (AMD EPYC).", "Together these used 31 vCPU-hours."]}}